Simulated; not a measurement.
{"formula": "BaSrZn2Ge2", "space_group": "P-3m1", "property": "relaxed structure and formation energy", "method": {"name": "r²SCAN", "program": "dft", "known_error": "On alloys and other crystals with few anions or none in our tests, it missed measured formation enthalpies by 0.05 eV per atom and volumes by 1.5% on average. Its competing phases and elements may have used any of our builds. Put on one zero, their energies agreed within 0.13 meV per atom in nine of ten, but about one magnetic run in fifty ended in another state."}, "notes": ["A learned potential took the relaxation's first steps, and DFT finished it. No distortion of lower symmetry was looked for, except any that an order of spins or orbitals brings, so the crystal may be unstable against one.", "The hull is built from a list of measured and predicted phases of these elements, in the same method. Most of those were relaxed by a learned potential and then loosely by DFT, which in a few left the potential's cell as it was.", "The states at the Fermi level are averaged over about 0.1 eV.", "Our list of phases has no other structure of this formula, so none was compared."], "values": {"formation_energy_eV_per_atom": -0.613, "energy_above_hull_meV_per_atom": 0, "cohesive_energy_eV_per_atom": 3.04, "band_gap_eV": 0.0, "states_at_fermi_level_per_eV_per_atom": 0.18, "unenhanced_sommerfeld_coefficient_mJ_per_K2_per_mol_of_atoms": 0.42, "density_g_per_cm3": 5.34, "volume_Å3_per_atom": 25.98, "magnetic_order": "none", "dimensions_of_bonding": 3, "is_polar": false, "nearest_neighbours_Å": {"Zn–Ge": 2.53, "Sr–Zn": 3.36, "Ba–Ge": 3.52}, "neighbours": {"Ba": "6 Ge at 3.52 Å and 6 Zn at 3.54 Å", "Sr": "6 Zn at 3.36 Å and 6 Ge at 3.38 Å", "Zn": "3 Ge at 2.53 Å, 3 Sr at 3.36 Å and 3 Ba at 3.54 Å", "Ge": "3 Zn at 2.53 Å, 3 Sr at 3.38 Å and 3 Ba at 3.52 Å"}, "lowest_mixture_of_other_formulas": [{"formula": "BaZnGe", "space_group": "P6_3/mmc", "share_of_atoms": 0.5, "formation_energy_eV_per_atom": -0.596, "structure_is_from": "the Materials Project"}, {"formula": "SrZnGe", "space_group": "P6_3/mmc", "share_of_atoms": 0.5, "formation_energy_eV_per_atom": -0.63, "structure_is_by_analogy": true}], "energy_above_that_mixture_meV_per_atom": 0}, "structure": {"cell": {"a": 4.38, "c": 9.38}, "sites": [["Ba", "1a", 0, 0, 0], ["Sr", "1b", 0, 0, 0.5], ["Zn", "2d", "1/3", "2/3", 0.2637], ["Ge", "2d", "1/3", "2/3", 0.7394]], "relaxed_in": "r²SCAN", "before_relaxation": {"source": "a calculated one from the Open Quantum Materials Database", "space_group": "P-3m1", "cell": {"a": 4.429, "c": 9.34}, "sites": [["Ba", "1a", 0, 0, 0], ["Sr", "1b", 0, 0, 0.5], ["Zn", "2d", "1/3", "2/3", 0.2634], ["Ge", "2d", "1/3", "2/3", 0.7394]]}}, "notes_on_the_results": {"notes": ["The formation energy is relative to bcc Ba, fcc Sr (ferromagnetic in r²SCAN, unlike the real metal; the moments lower that metal by about 8 meV per Sr atom), hcp Zn and diamond Ge.", "The relaxed crystal is itself among the listed phases, one from OQMD.", "No lower state came from starting with parallel spins.", "It has no gap, as the valence and conduction bands overlap, by at least 0.61 eV."]}, "run_times": {"relaxation_and_ground_state": ["The learned potential PET-MAD, first guess at the structure, which DFT may not use (6 atoms): 13 s on 4 vCPUs (AMD EPYC).", "r²SCAN single point, 5 runs (6 atoms): from 9 s (81 k-points, spin-polarised) to 19 s (576 k-points) on 4 vCPUs (AMD EPYC), summing to 65 s.", "r²SCAN relaxation (6 atoms, 243 k-points, 5 steps): 20 s on 4 vCPUs (AMD EPYC).", "r²SCAN single point with band energies, 3 runs (6 atoms, 405 k-points): from 11 s (bands at 15 k-points) to 20 s (bands at 191 k-points) on 4 vCPUs (AMD EPYC), summing to 43 s.", "r²SCAN single point with band energies (6 atoms, 405 k-points, bands at 587 k-points): 10 s on 16 vCPUs (AMD EPYC).", "Together these used 12 vCPU-minutes."]}}